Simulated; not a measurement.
{"formula": "HgCd5O6", "space_group": "C2/m", "property": "surface energy and work function", "of": {"face": "(1 3 1)", "termination": "HgCd5O6, with HgCd5O6 at 2.36 Å beneath it as cut"}, "method": {"name": "r²SCAN on a slab", "program": "dft", "known_error": "In our r²SCAN tests, work functions were 0.2 eV too low on average and up to 0.7 (37 faces of 16 crystals), and five elements' mean surface energies within 21% of measurement; compounds' are untested."}, "notes": ["The surface stress is rough: in our test on one face of a metal, it went from 0.8 to 1.9 N/m with the mesh and the thickness.", "The cut breaks 14.9 Cd–O (2.33 to 2.38 Å) and 3.0 Hg–O (2.41 Å) bonds per nm², for the two new faces together.", "The slab is bare and stoichiometric. A learned potential (PET-OMat) chose its cut and starting positions, from which r²SCAN relaxed it. A reconstruction may have been missed, and no other thickness was tried.", "The values leave out spin–orbit coupling."], "caution": "Some of these results are doubtful; see the notes after them.", "values": {"surface_energy_J_per_m2": 0.68, "work_function_eV": null, "tensile_surface_stress_averaged_over_directions_N_per_m": 2.4, "outer_atoms_move_out_from_slab_middle_A": {"O": 0.03, "Cd": -0.01, "Hg": 0.17}}, "structure": {"cell": {"a": 5.806, "b": 10.029, "c": 5.804, "beta": 109.77}, "sites": [["Hg", "2a", 0, 0, 0], ["Cd", "2d", 0, 0.5, 0.5], ["Cd", "4g", 0, 0.3333, 0], ["Cd", "4h", 0, 0.1654, 0.5], ["O", "4i", 0.2579, 0, 0.7418], ["O", "8j", 0.2459, 0.3292, 0.7474]], "relaxed_in": "r²SCAN", "starting_structure": "a calculated one from the Alexandria database", "slab": {"atoms": 60, "thickness_A": 11.8, "surface_cell": {"a": 7.47, "b": 9.5, "gamma": 71.5}}}, "ground_state": {"method": "r²SCAN", "program": "dft", "energy_above_hull_meV_per_atom": 39, "magnetic_order": "none"}, "notes_on_the_results": {"notes": ["The crystal has next to no gap, but the slab has one of 0.26 eV, and its Fermi level is taken at the middle of that. So its levels are unreliable, and aren't given as values.", "The remaining notes are on the crystal's structure and ground state.", "The ground state's bands, in r²SCAN, touch or overlap only slightly, and that functional can close a real gap."]}, "run_times": {"this_property": ["The learned potential PET-OMat, first guess at the structure, which DFT may not use (12 atoms): 20 s on 4 vCPUs (AMD EPYC).", "The learned potential PET-OMat, screening and relaxations of candidate slabs, 3 runs (at most 112 atoms): from 30 s (1 face) to 7.5 min (17 faces) on 16 vCPUs, summing to 9.2 min.", "r²SCAN relaxation in a fixed cell, 3 runs (cell with vacuum): from 71 s (60 atoms, 20 k-points, 5 steps) to 3.6 min (60 atoms, 24 k-points, 7 steps) on 16 vCPUs, summing to 6.8 min.", "r²SCAN single point (60 atoms, 54 k-points, cell with vacuum): 8 s on one H100 GPU.", "r²SCAN single point, 3 runs (12 atoms): from 2.9 min (1,512 k-points) to 4.6 min (1,344 k-points) on 4 vCPUs (Intel Xeon), summing to 11 min.", "r²SCAN single point, 2 runs (cell with vacuum): 88 s (60 atoms, 48 k-points) and 3.1 min (36 atoms, 90 k-points) on 16 vCPUs.", "r²SCAN single point with band energies, 3 runs (cell with vacuum): from 1.9 min (36 atoms, 90 k-points, bands at 29 k-points) to 2.2 min (60 atoms, 48 k-points, bands at 17 k-points) on 16 vCPUs (Intel Xeon), summing to 6.4 min.", "Together these used 8.0 vCPU-hours and 8 s of an H100.", "These runs were for 3 cuts of its faces together."]}}